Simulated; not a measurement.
{"material": "I4/mcm Nb₅Si₃(110) on P-3m1 Ag₂F(01-11)", "family": "joints between two conductors", "design": {"substrate": "Ag2F", "film": "Nb5Si3", "fit": 1}, "method": "One abrupt interface between two stoichiometric slabs in vacuum, at 0 K, with the film strained to the substrate. Indices are on the axes of each space group's standard setting. Each crystal was relaxed beforehand in r²SCAN+rVV10 in VASP. The learned potential PET-MAD ranked its faces and endings, and with D3 chose the arrangement, and but for magnetic metals and some other magnets set the film's thinning and inner displacements and each slab's far face, which DFT holds as they are. r²SCAN+rVV10 in our DFT code (PAW, 480 eV, dipole correction) relaxed up to 6 Å on each side of the interface, and the same atoms of each slab alone, for up to three pairs of endings. The values are those of the pair with the highest work of separation less the cost of its two cuts, which is the potential's less what the bare slabs gain in DFT.", "check_against_measurements": {"summary": "The works were compared with published values for 30 pairs. The 6 pairs of solid elements, whose values rest on estimated surface energies, were 0.27 J/m² off (root mean square), but the 24 of a metal on a carbide, nitride or boride, mostly measured as liquid drops and then raised by 28% (the median by which the solid metals' calculated surface energies exceed their liquids' measured surface tensions), were 1.3 J/m² too high on average, and their differences hardly beat predicting none (1.15 against 1.26 J/m²). The work functions of 41 faces, nearly all of elements, were 0.31 eV off, and 0.11 eV too low on average. Works between other compounds, and the distance, are unchecked. About a fifth of the library was added after this comparison: most of its magnets, ordered alloys and semimetals, every crystal of over 24 atoms, and those with Pr, Nd or a noble gas.", "properties": {"work of separation": {"bar": "missed, with an error in a change of 1.18 J/m², against a bar of 0.45 and 1.44 for predicting no change", "least_change_taken_as_resolved": "1.45 J/m²"}, "contact potential": {"bar": "missed, with an error in a change of 0.41 eV, against a bar of 0.30 and 0.82 for predicting no change", "least_change_taken_as_resolved": "0.45 eV"}}}, "warnings": ["Nothing tests how far the two crystals would react in time, or whether this interface could be grown. Other faces, endings or oxygen contents can give very different values."], "caution": "Some of these results are doubtful; see the notes after them.", "substrate": {"formula": "Ag2F", "space_group": "P-3m1", "lattice_lengths_A": [2.97, 2.97, 5.714], "face": "(01-11)", "cells_in_the_ending": 1, "outer_planes_before_relaxing": "Ag₂F, Ag₂F at 2.4 Å", "on_the_relaxed_bare_face": "each element's outermost atom lies at a depth of 0.0 Å for F and 0.1 Å for Ag", "bare_work_function_eV": 4.71}, "film": {"formula": "Nb5Si3", "space_group": "I4/mcm", "lattice_lengths_A": [10.031, 10.031, 5.051], "face": "(110)", "cells_in_the_ending": 1, "outer_planes_before_relaxing": "Nb₂, Nb₂Si at 1.0 Å, Si₂ at 2.1 Å", "on_the_relaxed_bare_face": "each element's outermost atom lies at a depth of 0.0 Å for Nb and 0.6 Å for Si", "note": "The lattice lengths are the unstrained crystal's, and the bare levels the strained film's.", "bare_work_function_eV": 4.04}, "fit": "3 cells of Nb₅Si₃(110) on 6 of Ag₂F(01-11), with [1-11] along [10-1-1], in 111.7 Å² and 186 atoms; the film is strained by +2.5% and +1.4% in the plane and −0.9% along its normal", "values": {"work_of_separation_J_per_m2": 2.92, "shortest_distance_across_A": 1.99, "contact_potential_eV": -0.67}, "standard_errors": {}, "definitions": {"work_of_separation_J_per_m2": "The energy to part the interface into two relaxed slabs, with the film still strained.", "shortest_distance_across_A": "The shortest distance between an atom of the substrate and one of the film.", "contact_potential_eV": "The film's work function less the substrate's, on the bare faces that join."}, "search": ["the learned potential PET-MAD, with D3's dispersion, relaxed 30 placings of 3 pairs of endings, and has a work of separation of 3.12 J/m² for this one", "Ag₂F ends, before relaxing and in one cell of its face, in Ag₂F, Ag₂F at 2.4 Å", "Nb₅Si₃ ends, before relaxing and in one cell of its face, in Nb₂, Nb₂Si at 1.0 Å, Si₂ at 2.1 Å"], "other_endings": ["in the same DFT with Nb₅Si₃ ending in Nb₂Si₂, Nb₂ at 1.5 Å, Nb₂Si at 2.5 Å, which ranks 0.59 J/m² behind: contact potential −0.34 eV and work of separation 2.31 J/m², with a bare work function of 4.37 eV for Nb₅Si₃ and Nb–F nearest across (its joined cell's furthest atom, of Ag, moved 2.66 Å; less sure, for a rearranged joined cell and the start of a reaction or of mixing)", "in the same DFT with Nb₅Si₃ ending in Si₂, Nb₂Si at 1.1 Å, Nb₂ at 2.1 Å, which ranks 0.97 J/m² behind: contact potential +0.15 eV and work of separation 2.03 J/m², with a bare work function of 4.86 eV for Nb₅Si₃ and Si–F nearest across (its joined cell's furthest atom, of F, moved 1.68 Å; less sure, for a rearranged joined cell)"], "bonding": "shortest distance across 1.99 Å (Nb–F, the film's atom first); contacts within 1.17 times their covalent radii and 0.7 Å of both atoms' shortest: Nb–F 7.2 per nm² at 1.99–2.20 Å, Si–Ag 3.6 per nm² at 2.51–2.55 Å, Nb–Ag 14.3 per nm² at 2.73–3.13 Å", "structure": {"cell_A": [[4.455, 6.266, 0.0], [-13.364, 6.266, 0.0], [0.0, 0.0, 38.4]], "symbols": "Ag F Ag Ag F Ag Ag F Ag Ag F Ag Ag F Ag Ag F Ag Ag F Ag Ag F Ag Ag F Ag Ag F Ag Ag F Ag Ag F Ag Ag F Ag Ag F Ag Ag F Ag Ag F Ag Ag F Ag Ag F Ag Ag F Ag Ag F Ag Ag F Ag Ag F Ag Ag F Ag Ag F Ag Ag F Ag Ag F Ag Ag F Ag Ag F Ag Ag F Ag Ag F Ag Nb Nb Si Si Nb Nb Si Nb Nb Si Si Nb Nb Si Nb Nb Nb Nb Si Si Nb Nb Si Nb Nb Si Si Nb Nb Si Nb Nb Nb Nb Si Si Nb Nb Si Nb Nb Si Si Nb Nb Si Nb Nb Nb Nb Si Si Nb Nb Si Nb Nb Si Si Nb Nb Si Nb Nb Nb Nb Si Si Nb Nb Si Nb Nb Si Si Nb Nb Si Nb Nb Nb Nb Si Si Nb Nb Si Nb Nb Si Si Nb Nb Si Nb Nb", "substrate_atoms": 90, "positions_from_the_learned_potential_A": [[-8.91, 12.35, 7.35], [-7.42, 10.41, 7.2], [-8.92, 8.5, 7.43], [-7.42, 11.37, 9.67], [-8.9, 9.47, 9.75], [-7.43, 7.5, 9.79], [-8.91, 10.33, 12.01], [-7.42, 8.38, 12.08], [-8.91, 6.43, 12.14], [-7.41, 9.17, 14.4], [-9.11, 7.11, 15.37], [-8.86, 11.56, 14.45], [-9.87, 7.77, 17.57], [-11.38, 5.78, 16.8], [-8.46, 9.98, 16.84], [-10.39, 6.08, 7.35], [-4.45, 10.41, 7.2], [-5.95, 8.5, 7.43], [-8.91, 5.1, 9.67], [-5.93, 9.47, 9.75], [-4.46, 7.5, 9.79], [-5.94, 10.33, 12.01], [-4.45, 8.38, 12.08], [-5.94, 6.43, 12.14], [-4.38, 9.23, 14.33], [-5.97, 7.34, 14.38], [-10.39, 5.3, 14.49], [-5.51, 9.74, 16.78], [-6.86, 7.61, 16.83], [-8.28, 5.51, 17.47], [-7.42, 6.08, 7.35], [-5.94, 4.15, 7.2], [-2.98, 8.5, 7.43], [-5.94, 5.1, 9.67], [-2.96, 9.47, 9.75], [-1.49, 7.5, 9.79], [-7.42, 4.06, 12.01], [-1.48, 8.38, 12.08], [-2.97, 6.43, 12.14], [-5.92, 3.15, 14.43], [-2.83, 7.45, 14.42], [-7.5, 5.4, 14.65], [-2.75, 9.38, 16.99], [-4.12, 7.37, 16.74], [-5.58, 5.25, 16.93], [-4.45, 6.08, 7.35], [-2.97, 4.15, 7.2], [-4.46, 2.23, 7.43], [-2.97, 5.1, 9.67], [-4.45, 3.2, 9.75], [1.48, 7.5, 9.79], [-4.45, 4.06, 12.01], [-2.97, 2.11, 12.08], [-0.0, 6.43, 12.14], [-3.06, 3.12, 14.19], [0.04, 7.25, 14.96], [-4.46, 5.54, 14.4], [-4.59, 2.27, 16.81], [-1.92, 6.56, 17.83], [-2.93, 4.6, 16.51], [1.49, 6.08, 7.35], [-10.39, 10.41, 7.2], [1.48, 2.23, 7.43], [2.97, 5.1, 9.67], [1.49, 3.2, 9.75], [-10.4, 7.5, 9.79], [1.48, 4.06, 12.01], [-10.39, 8.38, 12.08], [-11.88, 6.43, 12.14], [-10.36, 9.18, 14.73], [-12.0, 7.33, 14.63], [1.6, 5.34, 14.55], [0.77, 1.63, 16.91], [3.59, 6.02, 16.7], [2.2, 3.84, 17.39], [-1.48, 6.08, 7.35], [0.0, 4.15, 7.2], [-1.49, 2.23, 7.43], [0.0, 5.1, 9.67], [-1.48, 3.2, 9.75], [-0.01, 1.24, 9.79], [-1.48, 4.06, 12.01], [0.0, 2.11, 12.08], [2.97, 6.43, 12.14], [0.02, 3.08, 14.36], [-1.58, 1.09, 14.39], [-1.45, 5.52, 14.35], [-1.81, 2.17, 16.41], [1.45, 6.74, 17.83], [-0.21, 4.67, 16.66], [2.0, 3.54, 31.16], [0.51, 5.63, 31.15], [-2.79, 1.74, 31.19], [-2.13, 5.34, 31.2], [3.36, 6.06, 29.95], [-0.85, 3.11, 29.95], [1.25, 4.58, 28.92], [-1.43, 5.84, 28.71], [0.97, 7.51, 28.71], [-2.46, 3.54, 27.83], [-0.97, 1.45, 27.82], [2.5, 5.45, 26.79], [0.0, 3.72, 26.79], [-0.23, 6.67, 26.59], [-2.35, 5.19, 25.71], [-2.57, 1.89, 25.71], [0.52, 5.63, 24.28], [1.99, 3.55, 24.28], [3.19, 5.95, 24.28], [-0.69, 3.21, 24.28], [-2.59, 1.86, 22.9], [-2.33, 5.2, 22.9], [-0.24, 6.67, 21.98], [0.04, 3.71, 21.78], [2.49, 5.42, 21.73], [-0.98, 1.45, 20.85], [-2.45, 3.53, 20.89], [1.02, 7.55, 19.84], [-1.49, 5.78, 19.84], [1.15, 4.62, 19.57], [-0.92, 3.09, 18.88], [3.4, 6.24, 18.72], [-0.97, 7.72, 31.16], [-6.92, 3.54, 31.15], [-5.76, 5.92, 31.19], [-5.1, 9.51, 31.2], [-4.07, 3.97, 29.95], [-3.82, 7.29, 29.95], [-1.72, 8.76, 28.92], [-4.4, 10.01, 28.71], [-6.45, 5.42, 28.71], [-5.43, 7.72, 27.83], [-3.94, 5.63, 27.82], [-4.92, 3.36, 26.79], [-2.96, 7.9, 26.79], [-7.66, 4.58, 26.59], [-5.32, 9.37, 25.71], [-5.54, 6.07, 25.71], [-6.91, 3.54, 24.28], [-0.98, 7.72, 24.28], [-4.23, 3.86, 24.28], [-3.66, 7.39, 24.28], [-5.57, 6.06, 22.87], [-5.31, 9.36, 22.85], [-7.69, 4.58, 21.96], [-2.94, 7.92, 21.73], [-4.95, 3.35, 21.76], [-3.93, 5.63, 20.87], [-5.42, 7.69, 20.78], [-6.38, 5.42, 19.86], [-4.46, 9.91, 19.74], [-1.75, 8.85, 19.5], [-3.88, 7.08, 18.7], [-4.01, 3.96, 18.93], [-8.39, 5.63, 31.16], [-9.89, 7.72, 31.15], [-8.73, 10.1, 31.19], [-12.52, 7.43, 31.2], [-7.04, 8.15, 29.95], [-6.79, 11.46, 29.95], [-9.14, 6.67, 28.92], [-11.83, 7.93, 28.71], [-9.42, 9.6, 28.71], [-8.4, 11.9, 27.83], [-6.91, 9.81, 27.82], [-7.89, 7.54, 26.79], [-10.39, 5.81, 26.79], [-10.63, 8.76, 26.59], [0.62, 1.01, 25.71], [-8.51, 10.24, 25.71], [-9.88, 7.71, 24.28], [-8.4, 5.63, 24.28], [-7.2, 8.04, 24.28], [-11.08, 5.3, 24.28], [-8.51, 10.26, 22.86], [0.65, 1.01, 22.87], [-10.59, 8.77, 21.96], [-10.37, 5.82, 21.75], [-7.91, 7.56, 21.75], [-6.91, 9.81, 20.8], [-8.39, 11.93, 20.78], [-9.35, 9.71, 19.78], [-11.89, 7.94, 19.84], [-9.06, 6.58, 19.62], [-6.82, 11.46, 18.75], [-6.98, 8.17, 18.74]], "relaxed_positions_A": [[-8.91, 12.35, 7.35], [-7.42, 10.41, 7.2], [-8.92, 8.5, 7.43], [-7.42, 11.37, 9.67], [-8.9, 9.47, 9.75], [-7.43, 7.5, 9.79], [-8.91, 10.33, 12.01], [-7.42, 8.38, 12.08], [-8.91, 6.43, 12.14], [-7.44, 9.19, 14.39], [-9.13, 7.14, 15.35], [-8.89, 11.58, 14.43], [-9.85, 7.78, 17.54], [-11.35, 5.7, 16.79], [-8.51, 10.03, 16.83], [-10.39, 6.08, 7.35], [-4.45, 10.41, 7.2], [-5.95, 8.5, 7.43], [-8.91, 5.1, 9.67], [-5.93, 9.47, 9.75], [-4.46, 7.5, 9.79], [-5.94, 10.33, 12.01], [-4.45, 8.38, 12.08], [-5.94, 6.43, 12.14], [-4.41, 9.25, 14.31], [-5.98, 7.36, 14.38], [-10.41, 5.31, 14.48], [-5.35, 9.69, 16.83], [-6.89, 7.72, 16.81], [-8.3, 5.55, 17.54], [-7.42, 6.08, 7.35], [-5.94, 4.15, 7.2], [-2.98, 8.5, 7.43], [-5.94, 5.1, 9.67], [-2.96, 9.47, 9.75], [-1.49, 7.5, 9.79], [-7.42, 4.06, 12.01], [-1.48, 8.38, 12.08], [-2.97, 6.43, 12.14], [-5.97, 3.19, 14.54], [-2.84, 7.49, 14.4], [-7.55, 5.43, 14.62], [-2.55, 9.46, 17.4], [-4.08, 7.46, 16.76], [-5.57, 5.43, 16.91], [-4.45, 6.08, 7.35], [-2.97, 4.15, 7.2], [-4.46, 2.23, 7.43], [-2.97, 5.1, 9.67], [-4.45, 3.2, 9.75], [1.48, 7.5, 9.79], [-4.45, 4.06, 12.01], [-2.97, 2.11, 12.08], [0.0, 6.43, 12.14], [-3.07, 3.13, 14.19], [0.07, 7.35, 14.79], [-4.45, 5.55, 14.38], [-4.54, 2.21, 16.81], [-1.95, 6.55, 17.83], [-2.95, 4.58, 16.5], [1.49, 6.08, 7.35], [-10.39, 10.41, 7.2], [1.48, 2.23, 7.43], [2.97, 5.1, 9.67], [1.49, 3.2, 9.75], [-10.4, 7.5, 9.79], [1.48, 4.06, 12.01], [-10.39, 8.38, 12.08], [-11.88, 6.43, 12.14], [-10.38, 9.21, 14.73], [-11.97, 7.34, 14.6], [1.55, 5.37, 14.52], [0.79, 1.61, 16.92], [3.59, 6.03, 16.7], [2.16, 3.84, 17.5], [-1.48, 6.08, 7.35], [0.0, 4.15, 7.2], [-1.49, 2.23, 7.43], [0.0, 5.1, 9.67], [-1.48, 3.2, 9.75], [-0.01, 1.24, 9.79], [-1.48, 4.06, 12.01], [0.0, 2.11, 12.08], [2.97, 6.43, 12.14], [0.02, 3.09, 14.35], [-1.52, 1.08, 14.37], [-1.45, 5.53, 14.35], [-1.8, 2.15, 16.41], [1.48, 6.69, 17.86], [-0.22, 4.64, 16.65], [2.0, 3.53, 31.22], [0.5, 5.62, 31.21], [-2.79, 1.73, 31.26], [-2.13, 5.33, 31.26], [3.35, 6.05, 30.02], [-0.85, 3.1, 30.02], [1.25, 4.57, 28.99], [-1.43, 5.83, 28.78], [0.97, 7.5, 28.78], [-2.46, 3.53, 27.89], [-0.98, 1.44, 27.89], [2.5, 5.44, 26.86], [0.0, 3.71, 26.85], [-0.23, 6.66, 26.66], [-2.35, 5.18, 25.77], [-2.58, 1.88, 25.77], [0.51, 5.61, 24.34], [1.99, 3.53, 24.34], [3.19, 5.94, 24.34], [-0.69, 3.2, 24.34], [-2.59, 1.85, 22.94], [-2.34, 5.19, 22.94], [-0.25, 6.66, 22.01], [0.02, 3.7, 21.84], [2.49, 5.41, 21.78], [-0.99, 1.44, 20.89], [-2.47, 3.52, 20.91], [1.03, 7.5, 19.87], [-1.5, 5.8, 19.85], [1.13, 4.58, 19.67], [-0.93, 3.06, 18.89], [3.42, 6.2, 18.75], [-0.97, 7.7, 31.22], [-6.92, 3.53, 31.21], [-5.76, 5.91, 31.26], [-5.1, 9.5, 31.26], [-4.07, 3.96, 30.02], [-3.82, 7.27, 30.02], [-1.72, 8.75, 28.99], [-4.4, 10.0, 28.78], [-6.46, 5.41, 28.78], [-5.43, 7.71, 27.89], [-3.95, 5.62, 27.89], [-4.92, 3.35, 26.86], [-2.97, 7.88, 26.85], [-7.66, 4.57, 26.66], [-5.32, 9.36, 25.77], [-5.55, 6.06, 25.77], [-6.91, 3.53, 24.34], [-0.98, 7.71, 24.34], [-4.23, 3.85, 24.34], [-3.66, 7.38, 24.34], [-5.57, 6.06, 22.92], [-5.31, 9.35, 22.91], [-7.68, 4.56, 22.0], [-2.96, 7.91, 21.8], [-4.96, 3.35, 21.84], [-3.94, 5.62, 20.89], [-5.42, 7.69, 20.81], [-6.4, 5.43, 19.88], [-4.49, 9.95, 19.82], [-1.66, 8.74, 19.67], [-3.86, 7.12, 18.74], [-4.04, 3.97, 18.93], [-8.4, 5.62, 31.22], [-9.89, 7.71, 31.21], [-8.73, 10.09, 31.26], [-12.52, 7.41, 31.26], [-7.04, 8.14, 30.02], [-6.79, 11.45, 30.02], [-9.14, 6.66, 28.99], [-11.83, 7.91, 28.78], [-9.43, 9.58, 28.78], [-8.4, 11.88, 27.89], [-6.92, 9.8, 27.89], [-7.89, 7.53, 26.86], [-10.39, 5.8, 26.85], [-10.63, 8.75, 26.66], [0.62, 1.0, 25.77], [-8.52, 10.23, 25.77], [-9.88, 7.7, 24.34], [-8.41, 5.62, 24.34], [-7.2, 8.03, 24.34], [-11.08, 5.29, 24.34], [-8.52, 10.25, 22.9], [0.64, 1.0, 22.91], [-10.6, 8.76, 22.0], [-10.37, 5.8, 21.8], [-7.9, 7.53, 21.8], [-6.91, 9.8, 20.85], [-8.4, 11.91, 20.82], [-9.33, 9.66, 19.81], [-11.89, 7.92, 19.87], [-9.13, 6.66, 19.68], [-6.86, 11.43, 18.76], [-6.95, 8.19, 18.74]], "largest_force_eV_per_A": 0.025}, "notes_on_the_results": {"warnings": ["The joined cell has rearranged, moving an atom of Ag in Ag₂F by 1.6 Å, and another search could end elsewhere."]}, "run_times": ["structure search with the learned potential PET-MAD and D3 (186 atoms): 548 s on 16 vCPUs (AMD EPYC).", "r²SCAN+rVV10 relaxation of a slab in our DFT code, 7 runs (90 to 186 atoms): 52 to 1,089 s each on 16 vCPUs (AMD EPYC, Intel Xeon).", "r²SCAN+rVV10 single point of a slab in our DFT code, 7 runs (90 to 186 atoms): 34 to 350 s each on 16 vCPUs (AMD EPYC, Intel Xeon)."]}